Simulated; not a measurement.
{"formula": "ScNi2", "space_group": "Fd-3m", "property": "Bader charges", "method": {"name": "r²SCAN, with Bader's analysis of the density", "program": "our DFT code", "known_error": "In our tests on over 100 crystals, our DFT code's and VASP's mean charges of an element differed by 0.01 e in the median, and by about 0.3 e at most, in perchlorates, where our DFT code's match a calculation with all the electrons."}, "notes": ["A Bader charge is not an oxidation state: in a salt it's usually smaller, and in an alloy it also counts how the atoms share the space.", "Our own script averages the atoms' charges, and gives any maximum of the density on a bond between two like atoms of a non-metal or metalloid to those atoms.", "Electrons between the atoms, as in an electride, count as an atom's unless the density has a maximum there."], "caution": "The crystal's structure or ground state is in some doubt; see the notes after the results.", "structure": {"origin_choice": 2, "cell": {"a": 6.848}, "sites": [["Sc", "8a", 0.125, 0.125, 0.125], ["Ni", "16d", 0.5, 0.5, 0.5]], "relaxed_in": "r²SCAN", "starting_structure": "a measured one from the Crystallography Open Database"}, "values": {"mean_charges_e": {"Sc": 1.5, "Ni": -0.75}, "mean_basin_volumes_Å3": {"Sc": 10.7, "Ni": 14.7}}, "ground_state": {"method": "r²SCAN", "program": "our DFT code", "energy_above_hull_meV_per_atom": 0, "magnetic_order": "none"}, "notes_on_the_results": {"notes": ["The remaining notes are on the crystal's structure and ground state.", "Learned potentials relaxed some other structures of this formula and put them higher, and DFT didn't calculate them, so one may still be lower."]}, "run_times": {"this_property": ["Our DFT code, r²SCAN single point with Bader charges (6 atoms, 10×10×10 k-mesh): 5 s on 4 vCPUs (AMD EPYC)."]}}